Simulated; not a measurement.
{"formula": "La5FeAu2", "space_group": "Pbam", "property": "magnetic ground state among collinear orders", "method": {"name": "r²SCAN", "program": "dft", "known_error": "On metals of V to Ni other than oxides and halides in our tests, it told rightly whether a magnet has a net moment or is an antiferromagnet in 82 of 96, made strong magnets' net moments 14% too large on average, and gave moments to 13 of 22 that have no magnetic order. Its competing phases and elements may have used any of our builds. Put on one zero, their energies agreed within 0.13 meV per atom in nine of ten, but about one magnetic run in fifty ended in another state."}, "notes": ["The moments are spins alone, and a site's is that within a sphere whose radius is about 0.4 of its atom's shortest bond.", "A label such as La2 counts that element's sites, in the structure's order.", "The values with spin–orbit coupling rest on a further run, with no atom moved and the spins started along c. All the others leave it out.", "r²SCAN puts the magnetic metals Cr, Fe and Co too low in energy beside many of their compounds, so one that has been made can seem unstable, most of all where that element is among its competing phases.", "Plain r²SCAN's moments in the antiferromagnetic metals that we tested were about right where the measured ones are large, but 1 to 2 μB too high where those are about 2 μB or less. Plain r²SCAN also gives moments, small or large, to many metals that have no magnetic order."], "caution": "Some of these results are doubtful; see the notes after them.", "structure": {"cell": {"a": 8.217, "b": 11.556, "c": 4.819}, "sites": [["La", "2a", 0, 0, 0], ["La", "4g", 0.1327, 0.3104, 0], ["La", "4h", 0.1843, 0.5795, 0.5], ["Fe", "2c", 0, 0.5, 0], ["Au", "4h", 0.0791, 0.8387, 0.5]], "relaxed_in": "r²SCAN", "starting_structure": "a calculated one from the Alexandria database"}, "values": {"magnetic_order": "antiferromagnetic", "kind_of_order_is_decided_in_this_method": true, "net_moment_μB_per_formula_unit": 0.0, "site_moments_μB": {"La2": [0.04, -0.04], "La3": [0.09, -0.09], "Fe": [0.85, -0.85]}, "with_spin_orbit": {"sizes_of_spin_moments_μB": {"Fe": 0.85}}, "without_it_on_the_same_k_points": {"sizes_of_spin_moments_μB": {"Fe": 0.86}}, "list_of_orders": [{"order": "the ground state's order (spins opposed in none of the Fe–Fe pairs at 4.82 Å and half at 7.09 Å)", "energy_meV_per_magnetic_atom": -14.3}, {"order": "spins opposed in all of the Fe–Fe pairs at 4.82 Å and all at 7.09 Å", "energy_meV_per_magnetic_atom": -5.2}, {"order": "spins opposed in all of the Fe–Fe pairs at 4.82 Å and none at 7.09 Å", "energy_meV_per_magnetic_atom": -4.3}, {"order": "spins opposed in all of the Fe–Fe pairs at 4.82 Å and half at 7.09 Å", "energy_meV_per_magnetic_atom": -3.4}, {"order": "parallel spins on Fe", "energy_meV_per_magnetic_atom": 0}]}, "ground_state": {"method": "r²SCAN", "program": "dft", "energy_above_hull_meV_per_atom": 81}, "notes_on_the_results": {"notes": ["By their coarse meshes of k-points, the list's energies can be several meV off.", "The crystal's relaxation moved far from the starting structure.", "Spins are parallel out to 4.82 Å, and opposed in half of the Fe–Fe pairs at 7.09 Å and in all at 8.22 Å. The spins form (100) layers 4.1 Å apart, two up and two down.", "This is the lowest state found from 17 collinear starts. The list's distances and energies, per Fe, are from rougher runs with fewer k-points, on the structure relaxed from parallel spins. With the full k-points, and relaxed only where that promised a gain, this state lies 10.8 meV per Fe below the state whose large Fe spins are parallel. Relaxing this order promised next to no gain, so its structure is the one to which the parallel start relaxed. The list leaves out further states, from −2.7 up."]}}